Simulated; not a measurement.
{"formula": "FePO4", "space_group": "Pna2_1", "property": "lattice thermal conductivity", "of": {"temperature_K": 600}, "method": {"name": "the phonons' Boltzmann equation with three-phonon, four-phonon and isotope scattering but none by spins, and wave-like tunnelling between branches, on forces from r²SCAN+U", "program": "The DFT code, phono3py 4.13 and FourPhonon 1.3, with our own scripts for the force constants", "known_error": "In our tests near 300 K, some in PBEsol, crystals that were too anharmonic for this method or had imaginary modes came out at 0.3 to 4 times the measured value."}, "notes": ["The crystal is taken as perfectly ordered, and any mixing of its elements on one kind of site, as in a solid solution, would usually lower the conductivity, and greatly if their masses differ widely.", "The forces are those of the antiferromagnetic state that was calculated, at 0 K. Heat that the spins carry is left out, and so is their scattering of phonons. That scattering would lower the lattice's part, above all where the spins are disordered. In our test at 300 K, MnF₂, MnO and MnTe, and NiO and Fe₂O₃ with a U, came out at 0.7 to 1.4 times their measured conductivities, but Cr₂O₃ at 3.4 times.", "An element's sites are numbered in the order in which the structure lists them.", "Wavevectors q are in the reciprocal axes of the conventional cell.", "The remaining notes are on the crystal's structure and ground state.", "In our tests on oxides, the gap in r²SCAN with a U missed measured ones by 0.5 eV on average, and was about as often too wide as too narrow.", "r²SCAN+U can choose the wrong magnetic order, or give one to a crystal that really has none."], "caution": "Some of these results are doubtful; see the notes after them.", "structure": {"cell": {"a": 10.32, "b": 5.142, "c": 7.138}, "sites": [["Fe", "4a", 0.1534, 0.188, 0], ["P", "4a", 0.0947, 0.686, 0.2493], ["O", "4a", 0.0477, 0.2571, 0.7935], ["O", "4a", 0.1118, 0.3956, 0.2054], ["O", "4a", 0.1365, 0.8421, 0.0764], ["O", "4a", 0.177, 0.7568, 0.4211]], "relaxed_in": "r²SCAN+U (U = 2.5 eV on Fe)", "starting_structure": "a calculated one from the Alexandria database"}, "values": {"conductivity_W_per_m_K": null}, "ground_state": {"method": "r²SCAN+U", "program": "dft", "energy_above_hull_meV_per_atom": 27, "magnetic_order": "antiferromagnetic"}, "notes_on_the_results": {"notes": ["The conductivity isn't settled, since the calculation gives its phonons a mean width of 36.0% of their frequencies, counting none as over 100%, which is too wide for the method, whose limit is 8%. That width may be the method's error, since the crystal has stiff bonds, with phonons up to 1183 cm⁻¹, and where such bonds swing, as in a molecular ion, this method can overstate four-phonon scattering. Without four-phonon scattering, whose calculated rates are unsure once they are so high, the mean width would be 6.3%. The fitted force constants give no imaginary phonon.", "The solution itself came to 1.28 W/(m K), as a mean over directions. That and the figures below may be far off, and count as no values. In our tests, crystals that were too anharmonic mostly came out at 0.4 to 0.9 times their measured conductivities, but CuI at 4 times. The force constants were fitted to the forces in 70 randomly displaced supercells, with Born charges found by perturbation theory with PBEsol+U, on the crystal as relaxed in that, with a U of 3.5 eV on Fe.", "By direction, the solution came to 1.24 W/(m K) along a, 1.25 along b and 1.34 along c.", "The heat capacity is 2.26 MJ/(m³ K). In displacements as large as classical thermal motion's, the cubic forces are 20% of the harmonic ones. The strongest bonds set that figure, which says little of a loosely held atom. Over all the modes, most of which carry little heat, the phonons' widths are on average 36.0% of their frequencies, and would be 6.3% without four-phonon scattering. Four-phonon collisions make 68% of the scattering of those that carry the heat.", "Half of the heat is carried by phonons below 102 cm⁻¹, and nine tenths below 454, in a spectrum that reaches 1183 and whose widest gap runs from 657 to 1007. Half is carried by free paths of over 0.18 nm, in modes that hold 6.2% of the heat capacity. Half is carried by phonons that are faster than 1.7 km/s, and half by those that live longer than 0.14 ps. These medians follow whichever modes still carry the heat, so more scattering can raise them.", "By frequency, in steps of 100 cm⁻¹ from zero, the shares of the heat are 50, 12, 14, 10, 8, 1 and 4%, with 1% above 700. By branch, counted from the lowest at each wavevector, the first 6 carry 8, 11, 8, 4, 7 and 3%, and the other 66 together 59%.", "These are the 8 modes with the largest shares of the heat on this mesh of 225 wavevectors, each with its number of equivalent wavevectors, its frequency, speed and lifetime, and their joint share: branch 1 at q = (1/5, 0, 0), ×2, 11 cm⁻¹, 1.8 km/s, 6.4 ps, 3.7%; branch 2 at q = (0, 1/9, 0), ×2, 21 cm⁻¹, 3.4 km/s, 1.3 ps, 3.3%; branch 3 at q = (1/5, 1/9, 0), ×4, 30 cm⁻¹, 3.1 km/s, 0.76 ps, 2.8%; branch 2 at q = (0, 0, 1/5), ×2, 29 cm⁻¹, 2.9 km/s, 0.74 ps, 1.9%; branch 2 at q = (1/5, 0, 1/5), ×4, 25 cm⁻¹, 1.9 km/s, 1.2 ps, 1.8%; branch 2 at q = (1/5, 0, 0), ×2, 18 cm⁻¹, 2.9 km/s, 1.0 ps, 1.5%; branch 5 at q = (2/5, 2/9, 0), ×4, 62 cm⁻¹, 3.4 km/s, 0.43 ps, 1.5%; branch 1 at q = (0, 1/9, 0), ×2, 12 cm⁻¹, 1.7 km/s, 1.8 ps, 1.2%. The modes nearest Γ also stand for the longer waves that the mesh misses, so their shares, and those of the lowest frequencies, depend on the mesh. The four-phonon rates are sampled at random, so the lifetime and share of a mode that is scattered mostly that way can be far off.", "It would be 56% higher without four-phonon scattering, the same with one isotope of each element, and the same by relaxation times, which treat every collision as resisting the flow. Tunnelling between modes gives 94% of it, or 1.2 W/(m K), which is left out of the shares of the heat above. In grains of 100 nm, whose walls scatter every phonon, it is 1.28 W/(m K), or 100% as much. That includes 1.2 W/(m K) of tunnelling, which was calculated again with the walls' scattering added to the modes' widths. Of the heat in those grains, tunnelling aside, half is carried below 103 cm⁻¹ and nine tenths below 454, and the lowest three branches carry 26%. With tunnelling, the conductivity within such a grain is 1.24 W/(m K) along a, 1.25 along b and 1.34 along c. Tunnelling isn't calculated again for the mean values without four-phonon scattering and with one isotope of each element, but is held at 1.2 W/(m K).", "By the fitted force constants, the lowest optical mode at Γ is 49 cm⁻¹, with 81% of its kinetic energy on O (31% on O2 and 25% on O1) and 12% on Fe; and the lowest mode of the waves that double the cell, at q = (0, 0, 1/2), is 14 cm⁻¹, with 55% of its kinetic energy on O (15% on O1 and 14% on O3), 29% on Fe and 16% on P. Under 40 cm⁻¹ the fit can be off by tens of cm⁻¹, and can hide a weak instability. A mode can be low because its atoms are heavy, so these shares needn't show which atom is held most loosely.", "At 600 K its phonons are strongly damped. Heat then also shifts their frequencies, which is left out, and can change the value by a third or more. The widths and the four-phonon share may be too high, and the conductivity too low, since the crystal has stiff bonds, with phonons up to 1183 cm⁻¹, and where such bonds swing, as in a molecular ion, this method can overstate four-phonon scattering.", "A separate calculation of its harmonic spectrum, by frozen waves, found no imaginary mode at its own wavevectors.", "The remaining notes are on the crystal's structure and ground state.", "The crystal lies 27 meV per atom above another structure of this formula, one from the Materials Project in space group P-1.", "Another structure of this formula, a measured one (COD 1518115) in space group P3_121, lies 10 meV per atom below the crystal."]}, "run_times": {"this_property": ["Drawing of randomly displaced supercells: 2 s on 4 vCPUs (AMD EPYC).", "r²SCAN+U single point, 74 runs (spin-polarised): from 10 s (120 atoms, 1 k-point) to 1.9 min (120 atoms, 4 k-points) on 16 vCPUs, summing to 37 min.", "PBEsol+U single point (24 atoms, 36 k-points, spin-polarised): 32 s on 4 vCPUs (Intel Xeon).", "PBEsol+U single point (24 atoms, 108 k-points, spin-polarised): 15 s on 16 vCPUs (AMD EPYC).", "PBEsol+U relaxation (24 atoms, 36 k-points, spin-polarised, 7 steps): 24 s on 16 vCPUs (AMD EPYC).", "PBEsol+U single point with band energies, 3 runs (24 atoms, 108 k-points, spin-polarised): from 30 s (bands at 74 k-points) to 49 s (bands at 20 k-points) on 16 vCPUs, summing to 2.0 min.", "PBEsol+U DFPT permittivity and Born charges with their ground state (24 atoms, 36 k-points, further k-points of its own for the field's response, spin-polarised): 59 s on 16 vCPUs (Intel Xeon).", "phono3py and FourPhonon, phonon Boltzmann transport with three-phonon scattering and randomly sampled four-phonon processes, after a fit of force constants to given forces (24 atoms, 225 three-phonon q-points): 8.2 min on 16 vCPUs (AMD EPYC).", "Together these used 13 vCPU-hours."]}}